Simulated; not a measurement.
{"formula": "ZnMnO3", "space_group": "C2/m", "property": "band gap", "method": {"name": "HSE06, without phonons or spin–orbit coupling", "program": "dft", "known_error": "In our tests on 44 magnetic insulators of 3d metals, HSE06 missed the measured gap, mostly an edge of absorption, by 0.7 eV on average, and was usually too wide."}, "notes": ["Whether the gap is direct is judged in the zone of the magnetic cell, which is twice as large as the crystal's primitive cell and folds its bands.", "Excitations within a partly filled d shell can absorb light far below this gap.", "The remaining notes are on the crystal's structure and ground state.", "r²SCAN+U can choose the wrong magnetic order, or give one to a crystal that really has none."], "structure": {"cell": {"a": 4.831, "b": 8.931, "c": 4.918, "beta": 105.41}, "sites": [["Zn", "4g", 0, 0.1464, 0], ["Mn", "4h", 0, 0.3407, 0.5], ["O", "4i", 0.29, 0, 0.2765], ["O", "8j", 0.2439, 0.196, 0.7292]], "relaxed_in": "r²SCAN+U (U = 1.7 eV on Mn)", "starting_structure": "a calculated one from the Alexandria database"}, "values": {"band_gap_eV": 3.18, "gap_type": "indirect", "least_direct_gap_eV": 3.46, "sizes_of_the_largest_moments_within_atomic_spheres_μB": {"Mn": 2.66}}, "ground_state": {"method": "r²SCAN+U", "program": "dft", "energy_above_hull_meV_per_atom": 97, "band_gap_eV": 2.02, "magnetic_order": "antiferromagnetic"}, "notes_on_the_results": {"notes": ["The remaining notes are on the crystal's structure and ground state.", "Another structure of this formula, one from the Materials Project in space group R-3, lies 90 meV per atom below the crystal."]}, "run_times": {"this_property": ["HSE06 single point with band energies (20 atoms, 45 k-points, bands at 9 k-points, spin-polarised): 55 s on 16 vCPUs (Intel Xeon)."]}}